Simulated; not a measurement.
{"formula": "Rb2AmP4O12", "space_group": "I-4", "property": "electric field gradients and quadrupole couplings", "method": {"name": "r²SCAN", "program": "dft", "known_error": "In our tests on 74 crystals, none a known magnet or with a U, 83 quadrupole couplings lay typically 10% from the measured ones, but small ones can be far off, and in four salts with nearly degenerate d orbitals Fe's Mössbauer splittings were mostly 1.6 to 3 times too large."}, "notes": ["The gradients are for atoms at rest. Vzz is the tensor's principal value of largest size. A coupling is the size of eQVzz/h, for the isotope's tabulated quadrupole moment Q (Stone, IAEA, INDC(NDS)-0833, 2021). A site's number counts its element's sites in the structure's order.", "Spin–orbit coupling is left out, which can move the gradients at and beside Am. In our tests it moved some heavy elements' by next to nothing, and Bi's in Bi₂Se₃ by over half.", "The gradients are those of the magnetic state, whose order, uneven filling of the orbitals or slight distortion can give a site a gradient or an asymmetry that the structure's symmetry forbids. Where it makes a site's atoms differ, the largest is given. An NQR line leaves out the hyperfine field of that order, which would split it.", "The remaining notes are on the crystal's structure and ground state.", "Nearly all the compounds of Am from which the hull is built are copies of like elements' compounds, so a missing competing phase is likelier than usual.", "A partly filled 5f shell has several states in r²SCAN, and a calculation can end in one that is up to 0.1 eV per atom above the lowest, with another gap and another ranking of the magnetic orders. In our tests against measurement, r²SCAN bound trivalent americium too weakly, by about 0.8 eV for each Am atom, and tetravalent by 0.4. So it can make americium divalent where it really isn't.", "The ground state's moments on americium are the spins alone, without the orbital moments that spin–orbit coupling brings. In trivalent americium, the usual kind, the orbital moment cancels the spin, so americium may really have no moment.", "r²SCAN puts the filled 5f levels of americium too high and the empty ones too low, so the real gap may be much wider than r²SCAN's, as it was by 1.5 to 2 eV in our tests of three dioxides.", "The ground state's two gaps alone don't show whether spin–orbit coupling has inverted the bands.", "With spin–orbit coupling a gap in r²SCAN is usually too narrow, unless the bands are inverted, so it needn't be nearer the real one than the gap without.", "r²SCAN can choose the wrong magnetic order, or give one to a crystal that really has none."], "caution": "The crystal's structure or ground state is in some doubt; see the notes after the results.", "structure": {"cell": {"a": 7.591, "c": 10.359}, "sites": [["Rb", "4e", 0, 0, 0.1729], ["Am", "2c", 0, 0.5, 0.25], ["P", "8g", 0.157, 0.2142, 0.5311], ["O", "8g", 0.0501, 0.8093, 0.5652], ["O", "8g", 0.1224, 0.6863, 0.0444], ["O", "8g", 0.1859, 0.7498, 0.3439]], "relaxed_in": "r²SCAN", "starting_structure": "a guess, made by putting other elements into another crystal's structure, with its cell estimated from like compounds, by learned potentials and a fit to DFT's volumes"}, "values": {"sites": {"Rb": {"Vzz_1e21_V_per_m2": -4.96, "asymmetry": 0.26, "Vzz_axis": "at right angles to c", "isotope": "87Rb", "quadrupole_coupling_size_MHz": 16.0, "highest_NQR_line_MHz": 8.1}, "Am": {"Vzz_1e21_V_per_m2": null}, "P": {"Vzz_1e21_V_per_m2": -8.11, "asymmetry": 0.6}, "O1": {"Vzz_1e21_V_per_m2": 12.8, "asymmetry": 0.45, "isotope": "17O", "quadrupole_coupling_size_MHz": 7.93, "highest_NQR_line_MHz": 2.3}, "O2": {"Vzz_1e21_V_per_m2": 7.81, "asymmetry": 0.15, "isotope": "17O", "quadrupole_coupling_size_MHz": 4.83, "highest_NQR_line_MHz": 1.44}, "O3": {"Vzz_1e21_V_per_m2": 8.2, "asymmetry": 0.08, "isotope": "17O", "quadrupole_coupling_size_MHz": 5.07, "highest_NQR_line_MHz": 1.52}}}, "ground_state": {"method": "r²SCAN", "program": "dft", "energy_above_hull_meV_per_atom": 42, "magnetic_order": "ferromagnetic", "kind_of_order_is_decided_in_this_method": false}, "notes_on_the_results": {"notes": ["In 10²¹ V/m², Vzz comes out as −5.85 (asymmetry 0.00) at Am. That isn't given as a value, since the f shell may be partly filled, and this calculation can't be relied on for which of its orbitals are filled.", "The remaining notes are on the crystal's structure and ground state.", "The magnetic order is undecided, since the lowest states are too close to rank with confidence. The spins lie 7.5 Å or more apart and hardly couple, so they would be paramagnetic at all but the lowest temperatures.", "The gap depends on the order: in r²SCAN and on the same k-points, another state, with opposed spins and no net moment, has a gap that is 0.06 eV wider."]}, "run_times": {"this_property": ["r²SCAN single point with electric field gradients (19 atoms, 128 k-points, spin-polarised): 46 s on 16 vCPUs (Intel Xeon)."]}}